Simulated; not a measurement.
{"formula": "Zr5FeSb3", "space_group": "P6_3/mcm", "property": "surface energy and work function", "of": {"face": "(0 0 0 1)", "terminations": ["Zr2Fe, with Zr3Sb3 at 1.42 Å beneath it as cut", "Zr3Sb3, with Zr2Fe at 1.48 Å beneath it as cut"]}, "method": {"name": "r²SCAN on a slab", "program": "dft", "known_error": "In our r²SCAN tests on four faces of Fe and Ni, work functions were 0.25 to 1.0 eV too low, and Fe's mean surface energy matched measurement; other magnets' are untested."}, "notes": ["The slab was started in the crystal's magnetic order, and no other was tried at the face.", "The surface stress is rough: in our test on one face of a metal, it went from 0.8 to 1.9 N/m with the mesh and the thickness.", "The moments are sizes, for each element's outermost atoms, however deep those lie. Each is within a sphere whose radius is about 0.4 of its atom's shortest bond, so a change in that bond at the face changes the value by that alone.", "The cut breaks 21.6 Zr–Zr (2.91 to 3.69 Å), 18.5 Zr–Sb (3.04 to 3.10 Å), 4.6 Zr–Fe (2.68 Å) and 1.5 Fe–Fe (3.06 Å) bonds per nm², for the two new faces together.", "The slab's two sides differ, so its energy and stress are their means, and any pair of numbers is in the order of the terminations.", "The slab is bare and stoichiometric. A learned potential (PET-OMat) chose its cut and starting positions, from which r²SCAN relaxed it, with its middle held. A reconstruction may have been missed, and no other thickness was tried.", "The values leave out spin–orbit coupling.", "The remaining notes are on the crystal's structure and ground state.", "r²SCAN puts the magnetic metals Cr, Fe and Co too low in energy beside many of their compounds, so one that has been made can seem unstable, most of all where that element is among its competing phases.", "A non-collinear magnetic order, of which none was calculated, may be lower.", "r²SCAN can give a metal moments that are too large, or that the real one lacks, and can choose the wrong order."], "caution": "The crystal's structure or ground state is in some doubt; see the notes after the results.", "values": {"mean_surface_energy_J_per_m2": 1.38, "work_function_eV": [3.29, 3.97], "mean_tensile_surface_stress_averaged_over_directions_N_per_m": 1.6, "outer_atoms_move_out_from_slab_middle_A": [{"Zr": -0.11, "Fe": -0.25}, {"Sb": 0.08, "Zr": -0.28}], "moment_within_spheres_of_topmost_atoms_μB": [{"Fe": 2.74}, {"Fe": 1.34}], "their_moment_within_spheres_in_the_crystal_μB": [{"Fe": 2.42}, {"Fe": 2.42}]}, "structure": {"cell": {"a": 8.648, "c": 5.8}, "sites": [["Zr", "4d", "1/3", "2/3", 0], ["Zr", "6g", 0.2626, 0, 0.25], ["Fe", "2b", 0, 0, 0], ["Sb", "6g", 0.615, 0, 0.25]], "relaxed_in": "r²SCAN", "starting_structure": "a calculated one from the Materials Project", "slab": {"atoms": 72, "thickness_A": 11.6, "surface_cell": {"a": 8.65, "b": 14.97, "gamma": 90.0}}}, "ground_state": {"method": "r²SCAN", "program": "dft", "energy_above_hull_meV_per_atom": 19, "magnetic_order": "antiferromagnetic"}, "notes_on_the_results": {"notes": ["Another cut of this face gives 1.43 J/m², as the mean of its two sides.", "The remaining notes are on the crystal's structure and ground state.", "In its magnetic order, a distortion shifts atoms by up to 0.08 Å, which is averaged out in the structure that is given."]}, "run_times": {"this_property": ["The learned potential PET-OMat, first guess at the structure, which DFT may not use (36 atoms): 8 s on 4 vCPUs (Intel Xeon).", "The learned potential PET-OMat, screening and relaxations of candidate slabs, 3 runs (at most 96 atoms): from 51 s (1 face) to 2.2 min (4 faces) on 16 vCPUs, summing to 4.3 min.", "r²SCAN relaxation in a fixed cell, 2 runs (72 atoms, spin-polarised, cell with vacuum): 8.7 min (16 k-points, 6 steps) and 9.8 min (15 k-points, 7 steps) on 16 vCPUs (AMD EPYC).", "r²SCAN relaxation in a fixed cell, 3 runs (72 atoms, spin-polarised, cell with vacuum): from 9.7 min (20 k-points, 7 steps) to 18 min (15 k-points, 8 steps) on 32 vCPUs, summing to 43 min.", "r²SCAN single point, 7 runs (spin-polarised): from 5.0 min (72 atoms, 28 k-points, cell with vacuum) to 22 min (72 atoms, 42 k-points, cell with vacuum) on 16 vCPUs (AMD EPYC), summing to 82 min.", "r²SCAN single point (72 atoms, 28 k-points, spin-polarised, cell with vacuum): 7.9 min on 32 vCPUs (AMD EPYC).", "Together these used 55 vCPU-hours.", "These runs were for 5 cuts of its faces together."]}}